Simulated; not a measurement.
{"series": "The step along [1-11] between (110) terraces, on the (4 3 -1) faces of C11b crystals", "what_changes": "the crystal", "about": "These values are gathered from the members' own records, and the series may have further members that aren't given here. A pair of members is compared in the methods that have both. The methods disagree on it if two put it in opposite orders, each by more than any stated margin, and it's otherwise too close to tell if one is within that margin. Signs are counted likewise. A percentage is null where the mean size is within the margin. Agreement between methods doesn't show that they're right.", "quantities": [{"quantity": "the step's energy, in meV/Å, with its lowest ending and the chemical potentials midway", "methods_and_checks": ["Single points in VASP on PBEsol's structures, each stretched to the method's own bulk lattice, at 0 K and with no reconstruction. The slabs are about 18 Å thick, with 0.3 eV of smearing. The method missed our check against 13 measured step energies: r²SCAN+rVV10 was within 20% on Cu, Ag, Pt and Pb, but far off on TiN(111) and Nb(110). Its dipoles were 28% and 76% under two measured ones."], "members": [{"member": "MoSi₂", "r²SCAN+rVV10": 112.0, "PBEsol": 123.5, "RPBE": 87.2, "LDA": 125.5}, {"member": "WSi₂", "r²SCAN+rVV10": 89.1, "PBEsol": 100.5, "RPBE": 63.0, "LDA": 104.4}], "agreement": {"margin": 3.0, "all methods": {"on_each_member's_sign": {"agree": 2, "disagree": 0}, "on_each_pair's_order": {"agree": 1, "disagree": 0}}, "PBEsol against r²SCAN+rVV10": {"on_each_member's_sign": {"agree": 2, "disagree": 0}, "on_each_pair's_order": {"agree": 1, "disagree": 0}, "mean_difference": 11.5, "mean_absolute_difference_as_percent_of_the_mean_size": 11.4, "mean_absolute_difference_in_changes_between_members_as_percent_of_their_mean_size": 0.4}, "RPBE against r²SCAN+rVV10": {"on_each_member's_sign": {"agree": 2, "disagree": 0}, "on_each_pair's_order": {"agree": 1, "disagree": 0}, "mean_difference": -25.4, "mean_absolute_difference_as_percent_of_the_mean_size": 25.3, "mean_absolute_difference_in_changes_between_members_as_percent_of_their_mean_size": 5.7}, "LDA against r²SCAN+rVV10": {"on_each_member's_sign": {"agree": 2, "disagree": 0}, "on_each_pair's_order": {"agree": 1, "disagree": 0}, "mean_difference": 14.4, "mean_absolute_difference_as_percent_of_the_mean_size": 14.3, "mean_absolute_difference_in_changes_between_members_as_percent_of_their_mean_size": 7.9}}}, {"quantity": "the step's dipole, in debye for each period, with its lowest ending and the chemical potentials midway", "methods_and_checks": ["Single points in VASP on PBEsol's structures, each stretched to the method's own bulk lattice, at 0 K and with no reconstruction. The slabs are about 18 Å thick, with 0.3 eV of smearing. The method missed our check against 13 measured step energies: r²SCAN+rVV10 was within 20% on Cu, Ag, Pt and Pb, but far off on TiN(111) and Nb(110). Its dipoles were 28% and 76% under two measured ones."], "members": [{"member": "MoSi₂", "r²SCAN+rVV10": -0.208, "PBEsol": -0.14, "RPBE": -0.184, "LDA": -0.128}, {"member": "WSi₂", "r²SCAN+rVV10": -0.246, "PBEsol": -0.159, "RPBE": -0.195, "LDA": -0.146}], "agreement": {"margin": 0.02, "all methods": {"on_each_member's_sign": {"agree": 2, "disagree": 0}, "on_each_pair's_order": {"agree": 0, "disagree": 0, "too_close_to_tell": 1}}, "PBEsol against r²SCAN+rVV10": {"on_each_member's_sign": {"agree": 2, "disagree": 0}, "on_each_pair's_order": {"agree": 0, "disagree": 0, "too_close_to_tell": 1}, "mean_difference": 0.0775, "mean_absolute_difference_as_percent_of_the_mean_size": 34.1, "mean_absolute_difference_in_changes_between_members_as_percent_of_their_mean_size": 50.0}, "RPBE against r²SCAN+rVV10": {"on_each_member's_sign": {"agree": 2, "disagree": 0}, "on_each_pair's_order": {"agree": 0, "disagree": 0, "too_close_to_tell": 1}, "mean_difference": 0.0375, "mean_absolute_difference_as_percent_of_the_mean_size": 16.5, "mean_absolute_difference_in_changes_between_members_as_percent_of_their_mean_size": 71.1}, "LDA against r²SCAN+rVV10": {"on_each_member's_sign": {"agree": 2, "disagree": 0}, "on_each_pair's_order": {"agree": 0, "disagree": 0, "too_close_to_tell": 1}, "mean_difference": 0.09, "mean_absolute_difference_as_percent_of_the_mean_size": 39.6, "mean_absolute_difference_in_changes_between_members_as_percent_of_their_mean_size": 52.6}}}]}